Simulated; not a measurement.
{"formula": "C8H2O4Cl4", "space_group": "P2_1/c", "property": "electric field gradients and quadrupole couplings", "method": {"name": "r²SCAN+rVV10", "program": "dft", "known_error": "In our tests on 74 crystals, 83 quadrupole couplings of various elements lay typically 10% from the measured ones, and within 25% four times in five, though small ones can be far off."}, "notes": ["The gradients are for atoms at rest. Vzz is the tensor's principal value of largest size. A coupling is the size of eQVzz/h, for the isotope's tabulated quadrupole moment Q (Stone, IAEA, INDC(NDS)-0833, 2021). A site's number counts its element's sites in the structure's order.", "Our tests had no ²H. Where water or a CH₃, NH₃ or NH₄ group turns, a measured coupling is an average, and can be far smaller.", "The remaining notes are on the crystal's structure and ground state.", "In a crystal of molecules, the gap in r²SCAN+rVV10 was typically 35 to 45% narrower than by G₀W₀ in our tests."], "caution": "Some of these results are doubtful; see the notes after them.", "values": {"sites": {"C1": {"Vzz_1e21_V_per_m2": 1.2, "asymmetry": 0.46}, "C2": {"Vzz_1e21_V_per_m2": 3.53, "asymmetry": 0.58}, "C3": {"Vzz_1e21_V_per_m2": -2.44, "asymmetry": 0.97}, "C4": {"Vzz_1e21_V_per_m2": -2.46, "asymmetry": 0.94}, "H": {"Vzz_1e21_V_per_m2": 2.44, "asymmetry": 0.11, "isotope": "2H", "quadrupole_coupling_size_MHz": 0.169, "highest_NQR_line_MHz": 0.131}, "O1": {"Vzz_1e21_V_per_m2": -13.4, "asymmetry": 0.28, "isotope": "17O", "quadrupole_coupling_size_MHz": 8.27, "highest_NQR_line_MHz": 2.44}, "O2": {"Vzz_1e21_V_per_m2": 12.5, "asymmetry": 0.1, "isotope": "17O", "quadrupole_coupling_size_MHz": 7.76, "highest_NQR_line_MHz": 2.32}, "Cl1": {"Vzz_1e21_V_per_m2": 37.7, "asymmetry": 0.16, "Vzz_axis": "towards a neighbouring C", "isotope": "35Cl", "quadrupole_coupling_size_MHz": 74.4, "highest_NQR_line_MHz": 37.4}, "Cl2": {"Vzz_1e21_V_per_m2": 37.5, "asymmetry": 0.17, "Vzz_axis": "towards a neighbouring C", "isotope": "35Cl", "quadrupole_coupling_size_MHz": 74.2, "highest_NQR_line_MHz": 37.3}}}, "structure": {"cell": {"a": 5.561, "b": 7.096, "c": 12.695, "beta": 104.28}, "sites": [["C", "4e", 0.0019, 0.1411, 0.0772], ["C", "4e", 0.0034, 0.2103, 0.6614], ["C", "4e", 0.1962, 0.6274, 0.5145], ["C", "4e", 0.1975, 0.0132, 0.0916], ["H", "4e", 0.0088, 0.558, 0.1827], ["O", "4e", 0.0044, 0.7478, 0.7455], ["O", "4e", 0.015, 0.0393, 0.6254], ["Cl", "4e", 0.4429, 0.7209, 0.0308], ["Cl", "4e", 0.4442, 0.0341, 0.2026]], "relaxed_in": "r²SCAN+rVV10", "starting_structure": "a measured one from the Crystallography Open Database"}, "ground_state": {"method": "r²SCAN+rVV10", "program": "dft", "energy_above_hull_meV_per_atom": 144, "magnetic_order": "none"}, "notes_on_the_results": {"notes": ["By Löwdin's projections, Cl1's p orbital along the axis of Vzz holds 1.24 electrons, and the two across it 1.93 each on average; Cl2's p orbital along the axis of Vzz holds 1.24 electrons, and the two across it 1.93 each on average. These counts move charge from anions to cations, so they compare only between sites with like neighbours, and to about 0.03 electron. In our tests such counts followed large changes of a gradient, but not always those of about 10%.", "Where the asymmetry is near 1, Vzz's sign and axis say little.", "The remaining notes are on the crystal's structure and ground state.", "Its volume ends 8% smaller and its cell's a ends 7% shorter than in the measured structure from which it began. The calculation leaves out thermal and zero-point expansion."]}, "run_times": {"this_property": ["r²SCAN+rVV10 single point with electric field gradients (36 atoms, 84 k-points): 12 s on 16 vCPUs (AMD EPYC).", "r²SCAN+rVV10 single point (36 atoms, 84 k-points): 31 s on 16 vCPUs (AMD EPYC).", "Together these used 11 vCPU-minutes."]}}